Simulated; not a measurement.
{"formula": "Fe7Zn", "space_group": "Fm-3m", "property": "electric field gradients and quadrupole couplings", "method": {"name": "r²SCAN", "program": "dft", "known_error": "In our tests on 74 crystals, none a known magnet or with a U, 83 quadrupole couplings lay typically 10% from the measured ones, but small ones can be far off, and in four salts with nearly degenerate d orbitals Fe's Mössbauer splittings were mostly 1.6 to 3 times too large."}, "notes": ["The gradients are for atoms at rest. Vzz is the tensor's principal value of largest size. A site's number counts its element's sites in the structure's order.", "The gradients are those of the magnetic state, whose order, uneven filling of the orbitals or slight distortion can give a site a gradient or an asymmetry that the structure's symmetry forbids. Where it makes a site's atoms differ, the largest is given.", "The remaining notes are on the crystal's structure and ground state.", "r²SCAN puts the magnetic metals Cr, Fe and Co too low in energy beside many of their compounds, so one that has been made can seem unstable, most of all where that element is among its competing phases.", "r²SCAN can give a metal moments that are too large, or that the real one lacks, and can choose the wrong order."], "caution": "The crystal's structure or ground state is in some doubt; see the notes after the results.", "structure": {"cell": {"a": 7.299}, "sites": [["Fe", "4a", 0, 0, 0], ["Fe", "24d", 0, 0.25, 0.25], ["Zn", "4b", 0.5, 0.5, 0.5]], "relaxed_in": "r²SCAN", "starting_structure": "a calculated one from the Alexandria database"}, "values": {"sites": {"Fe1": {"Vzz_1e21_V_per_m2": 0.0}, "Fe2": {"Vzz_1e21_V_per_m2": -2.77, "asymmetry": 0.65, "Vzz_axis": "along ⟨100⟩"}, "Zn": {"Vzz_1e21_V_per_m2": 0.0}}}, "ground_state": {"method": "r²SCAN", "program": "dft", "energy_above_hull_meV_per_atom": 65, "magnetic_order": "ferromagnetic"}, "notes_on_the_results": {"notes": ["By Löwdin's projections, Fe2's d orbitals hold 6.78 electrons, and dxy + dx²−y² − (dxz + dyz)/2 − dz² is −0.06, with z along the axis of Vzz. These counts move charge from anions to cations, so they compare only between sites with like neighbours, and to about 0.03 electron. A positive imbalance makes Vzz more positive, but uneven p orbitals, which aren't counted, often outweigh it.", "The remaining notes are on the crystal's structure and ground state.", "Another structure of this formula, one from Alexandria in space group I4/mmm, lies 47 meV per atom below the crystal."]}, "run_times": {"this_property": ["r²SCAN single point with electric field gradients (8 atoms, 16×16×16 k-mesh, spin-polarised): 39 s on 16 vCPUs (Intel Xeon).", "r²SCAN single point with electric field gradients (8 atoms, 2,000 k-points, spin-polarised): 63 s on 4 vCPUs (Intel Xeon).", "r²SCAN single point (8 atoms, 1,024 k-points, spin-polarised): 48 s on 4 vCPUs (Intel Xeon).", "Together these used 18 vCPU-minutes."]}}